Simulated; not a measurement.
{"formula": "Ta5As4", "space_group": "I4/m", "property": "plasma frequency and Fermi velocity", "method": {"name": "r²SCAN", "program": "The DFT code and BoltzTraP2 26.3.1", "known_error": "In our tests on 28 metals, its plasma frequencies missed the measured ones by 13% in the median and were mostly too high, most of all in the magnets Fe and FeSn, at 1.7 and 2.6 times the measured."}, "notes": ["BoltzTraP2 interpolated the bands from 1311 irreducible k-points. The sums over the Fermi surface are at 300 K, without spin–orbit coupling. The plasma frequency is Drude's, unscreened. All electrons are taken to have one mean free path λ, which isn't calculated. Correlations that make electrons heavier are left out."], "structure": {"cell": {"a": 9.837, "c": 3.446}, "sites": [["Ta", "2a", 0, 0, 0], ["Ta", "8h", 0.3054, 0.3686, 0], ["As", "8h", 0.0526, 0.2826, 0]], "relaxed_in": "r²SCAN", "starting_structure": "a measured one from the Crystallography Open Database"}, "values": {"plasma_frequency_eV": 2.64, "rms_fermi_velocity_1e5_m_per_s": 4.08, "resistivity_times_mean_free_path_1e-16_ohm_m2": 30.4, "lowest_plasma_frequency_eV": 2.23, "highest_plasma_frequency_eV": 3.32, "resistivity_times_mean_free_path_along_best_axis_1e-16_ohm_m2": 19.6, "resistivity_times_mean_free_path_along_worst_axis_1e-16_ohm_m2": 41.9}, "ground_state": {"method": "r²SCAN", "program": "dft", "energy_above_hull_meV_per_atom": 0, "magnetic_order": "none"}, "notes_on_the_results": {"notes": ["The plasma frequency is 2.23 eV in the ab plane and 3.32 along c, with a root mean square of 2.64.", "The resistivity times λ is 41.9 × 10⁻¹⁶ Ω m² in the ab plane and 19.6 along c, with a harmonic mean of 30.4."]}, "run_times": {"this_property": ["r²SCAN single point with band energies, 7 runs (9 atoms, 324 k-points): from 6 s (bands at 96 k-points) to 31 s (bands at 1,311 k-points) on 16 vCPUs, summing to 1.7 min.", "BoltzTraP2, band interpolation and Boltzmann transport, 4 runs (9 atoms, 5 bands): from 2 s (96 irreducible k-points) to 10 s (1,311 irreducible k-points) on 4 vCPUs (AMD EPYC), summing to 17 s.", "Together these used 29 vCPU-minutes."]}}